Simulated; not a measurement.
{"formula": "InHfRuO6", "space_group": "P4_2nm", "property": "altermagnetism and spin splitting", "method": {"name": "r²SCAN", "program": "dft", "known_error": "Its classing of a given order agreed with a second analysis for all 137 antiferromagnets in our tests, so it is as sure as the calculated order and structure."}, "notes": ["The values leave out spin–orbit coupling.", "The remaining notes are on the crystal's structure and ground state.", "The magnetic orders were compared without spin–orbit coupling, which is strong on Ru, and can change which is lowest.", "r²SCAN can choose the wrong magnetic order, or give one to a crystal that really has none."], "caution": "The crystal's structure or ground state is in some doubt; see the notes after the results.", "structure": {"cell": {"a": 4.781, "c": 9.498}, "sites": [["In", "2a", 0, 0, 0], ["Hf", "2a", 0, 0, 0.3314], ["Ru", "2a", 0, 0, 0.6657], ["O", "4c", 0.1851, 0.1851, 0.5073], ["O", "4c", 0.1933, 0.1933, 0.8178], ["O", "4c", 0.2111, 0.2111, 0.1726]], "relaxed_in": "r²SCAN", "starting_structure": "a calculated one from the Alexandria database"}, "values": {"is_altermagnet": false, "largest_spin_moment_within_a_sphere_μB": 1.59, "best_other_order_less_best_altermagnet_meV_per_magnetic_atom": -20}, "ground_state": {"method": "r²SCAN", "program": "dft", "energy_above_hull_meV_per_atom": 42, "magnetic_order": "antiferromagnetic"}, "notes_on_the_results": {"notes": ["In the calculated order, spins are opposed in all of the Ru–Ru pairs at 4.78 Å and in half at 5.83 Å. The real crystal's pattern can be another.", "It isn't an altermagnet, since a translation takes one spin's atoms to the other's, which makes the two spins' bands the same at every k-point. Of the orders that were searched, the best altermagnet lies 20 meV per Ru higher. That compares the best order of each sort on the structure and k-points of the search's rougher runs, and so leaves out what each gains by relaxing.", "The remaining notes are on the crystal's structure and ground state.", "Without a U, the gap in r²SCAN of a compound with moments on an open d shell can be several times too narrow."]}}